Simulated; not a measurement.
{"formula": "CsRbCdF4", "space_group": "I4mm", "property": "effective masses", "method": {"name": "r²SCAN without spin–orbit coupling or phonons, as the bare bands' conductivity masses, averaged over each edge's carriers at 300 K", "program": "The DFT code and BoltzTraP2 26.3.1", "known_error": "In our tests against HSE06 with spin–orbit coupling, r²SCAN's mean masses were 8% off for the electrons of 12 semiconductors and 13% off for the holes of nine, which were mostly too light."}, "notes": ["A carrier's mass is the harmonic mean over directions.", "The distance to the next band is the least at one k-point, among the states within 0.1 eV of the edge.", "Values are capped at 50 mₑ. A heavier mass is only rough, and the interpolation's noise can make it far too light.", "Coordinates of k are in the reciprocal axes of the conventional cell.", "The remaining notes are on the crystal's structure and ground state.", "The gap of a halide in r²SCAN is typically 25 to 35% too narrow, by our tests."], "values": {"electron_mass_mₑ": 0.51, "electron_masses_by_direction_mₑ": {"in the ab plane": 0.49, "along c": 0.54}, "electron_density_of_states_mass_mₑ": 0.5, "effective_density_of_conduction_states_at_300_K_per_cm3": 8.9e+18, "conduction_bottom_at": "Γ", "distance_to_the_next_conduction_band_eV": 2.63, "hole_mass_mₑ": 2.2, "hole_masses_by_direction_mₑ": {"in the ab plane": 1.5, "along c": "over 50"}, "hole_density_of_states_mass_mₑ": 5.4, "effective_density_of_valence_states_at_300_K_per_cm3": 3.2e+20, "valence_top_at": "zone-boundary point k = (0.5, 0.5, 0)", "distance_to_the_next_valence_band_eV": 0.01}, "structure": {"cell": {"a": 4.448, "c": 14.324}, "sites": [["Cs", "2a", 0, 0, 0], ["Rb", "2a", 0, 0, 0.291], ["Cd", "2a", 0, 0, 0.6478], ["F", "2a", 0, 0, 0.4925], ["F", "2a", 0, 0, 0.8016], ["F", "4b", 0, 0.5, 0.153]], "relaxed_in": "r²SCAN", "starting_structure": "a calculated one from the Alexandria database"}, "ground_state": {"method": "r²SCAN", "program": "dft", "energy_above_hull_meV_per_atom": 4, "magnetic_order": "none"}, "notes_on_the_results": {"notes": ["Holes, whose edge lies at the zone-boundary point k = (0.5, 0.5, 0): 1.48 mₑ in the ab plane and 660 along c, with a harmonic mean of 2.22. Their density-of-states mass, with all bands and valleys, is 5.45 mₑ. At the edge's own wavevector, the next band lies 0.08 eV lower. Among the states within 0.1 eV of the edge, that vertical distance falls to about 0.01 eV."]}, "run_times": {"this_property": ["r²SCAN single point with band energies, 5 runs (7 atoms, 75 k-points): from 6 s (bands at 1 k-point) to 28 s (bands at 217 k-points) on 4 vCPUs (Intel Xeon), summing to 83 s.", "r²SCAN single point with band energies, 2 runs (7 atoms, 75 k-points, bands at 320 k-points): 9 s each on 16 vCPUs (Intel Xeon).", "BoltzTraP2, band interpolation and Boltzmann transport (7 atoms, 3 bands, 511 irreducible k-points): 15 s on 4 vCPUs (AMD EPYC).", "Together these used 11 vCPU-minutes."]}}